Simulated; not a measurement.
{"formula": "Sr3Pd4Zn2", "space_group": "C2/m", "property": "optical response and colour of a metal", "method": {"name": "r²SCAN", "program": "dft", "known_error": "In our tests on 21 metals, its reflectance near 633 nm missed the measured one by 4 percentage points in the median, but by 19 to 28 in copper, TiN and AuAl₂, and in an earlier test by 38 in VN."}, "notes": ["The spectrum is that of independent particles, without local fields or spin–orbit coupling. The free electrons' damping isn't calculated, but taken as 0.1 eV. The transitions between bands are smeared by 0.1 eV, and their lifetimes, which would smooth peaks and dips, are left out.", "A reflectance is a flat surface's at normal incidence, and the colour is that of its mirror reflection in daylight. They and ε are means over polarisations. The film is free-standing and has that mean ε, and the sunlight is AM1.5G. The sphere is far smaller than the wavelength, and a value for a range is a mean over photon energy.", "The lowest plasmon is taken as the first energy at which ε₁ rises through zero with an ε₂ under 2, or under 5 if that zero is sharp. The strongest peak of energy loss can lie far higher."], "values": {"unscreened_plasma_energy_of_free_electrons_eV": 4.26, "least_unscreened_plasma_energy_over_polarisations_eV": 3.35, "polarisation_of_plasmon_and_onset": "in the direction in which the crystal conducts best", "lowest_plasmon_eV": 7.02, "interband_onset_eV": null, "reflectance_percent": {"450 nm": 43, "550 nm": 49, "633 nm": 53, "650 nm": 54}, "permittivity_at_633_nm": {"ε1": -4.0, "ε2": 8.9}, "interband_ε2": {"0.5 eV": 73, "0.75 eV": 39, "1 eV": 22, "1.25 eV": 15, "1.5 eV": 11, "2 eV": 8.6, "3 eV": 6.7, "5 eV": 3.6}, "plasmonic_quality_−ε1/ε2_at_633_nm": 0.46, "colour_CIELAB": {"L*": 75, "a*": 1, "b*": 6, "C*": 6}, "sunlight_absorbed_by_an_opaque_piece_percent": 40, "daylight_through_a_10_nm_film_percent": 45, "width_of_hyperbolic_range_eV": 0.0, "absorption_of_a_small_sphere_in_water_um2_per_um3": {"400 to 700 nm": 28, "700 to 1350 nm": 8.1}, "mean_interband_ε2_from_800_to_2500_nm": 28}, "structure": {"cell": {"a": 10.902, "b": 4.378, "c": 8.838, "beta": 100.77}, "sites": [["Sr", "2a", 0, 0, 0], ["Sr", "4i", 0.3788, 0, 0.6186], ["Pd", "4i", 0.0916, 0, 0.6397], ["Pd", "4i", 0.2673, 0, 0.9124], ["Zn", "4i", 0.3191, 0, 0.2154]], "relaxed_in": "r²SCAN", "starting_structure": "a calculated one from the Alexandria database"}, "ground_state": {"method": "r²SCAN", "program": "dft", "energy_above_hull_meV_per_atom": 9, "magnetic_order": "none"}, "notes_on_the_results": {"notes": ["The free electrons' plasma energy is 4.26 eV (5.2 along b, 4.1 at 47° from c and 3.3 at 36° from a). The plasmon is given for light polarised in the direction in which the crystal conducts best. With the transitions between bands, the lowest plasmon lies at 7.02 eV, where that polarisation's ε₁ rises through zero and ε₂, with the free electrons' part, is 1.4.", "For light polarised in the direction in which the crystal conducts best, the ε₂ of the transitions between bands is already over 1 at 0.3 eV, the lowest energy that is looked at, so no onset is given. A clear window, in which it stays under 1 just above the plasmon, is looked for only where the plasmon lies under 5 eV.", "At 633 nm, by axis, ε is −8.1 + 8.4i along b, −6.6 + 10i at 25° from c and 2.6 + 8.2i at 14° from a. Depending on the polarisation, the reflectance runs from 34 to 65%, a contrast of 31 points.", "Between 0.5 and 5 eV, a small sphere of it in water absorbs with its most prominent peak at 4.96 eV, where its cross-section for each volume is 111 μm² per μm³ and ε is −1.7 + 3.0i for the polarisation that absorbs most. The sphere's plasmon needs ε₁ near −3.5 and a small ε₂.", "From 1.51 eV to 4.65 eV, ε₁ is negative for one polarisation and positive for another, and that is the widest of several such stretches. But to count as hyperbolic it has to be larger in size than ε₂ in both, and no such range is 0.05 eV wide. Within that stretch it comes nearest at 3.60 eV, where ε is −3.2 + 5.4i at 40° from c and 3.6 + 6.8i at 29° from a."]}, "run_times": {"this_property": ["r²SCAN single point with independent-particle optics (9 atoms, 300 k-points, 159 bands, k·p interpolation between the k-points): 3.5 min on 4 vCPUs (AMD EPYC)."]}}